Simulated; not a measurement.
{"formula": "YRh2", "space_group": "Fd-3m", "property": "relaxed structure and ground state", "method": {"name": "revPBE", "program": "dft", "in_general": "The crystal is relaxed with density functional theory in a plane-wave PAW code, using revPBE, a GGA functional, with spin. DFT starts from a learned potential's guess (PET-MAD or PET-OMat) where that lies near the starting structure, and from the starting structure too where the guess goes far. A few collinear magnetic orders are tried wherever a moment survives, and the relaxation keeps the starting symmetry unless such an order lowers it. All this is at 0 K, for perfectly ordered crystals, without zero-point energy, spin–orbit coupling, a Hubbard U or long-range dispersion forces."}, "structure": {"origin_choice": 2, "cell": {"a": 7.587}, "sites": [["Y", "8a", 0.125, 0.125, 0.125], ["Rh", "16d", 0.5, 0.5, 0.5]], "relaxed_in": "revPBE", "starting_structure": "a measured one from the Crystallography Open Database", "before_relaxation": {"space_group": "Fd-3m", "origin_choice": 2, "cell": {"a": 7.488}, "sites": [["Y", "8a", 0.125, 0.125, 0.125], ["Rh", "16d", 0.5, 0.5, 0.5]]}}, "values": {"volume_Å3_per_atom": 18.19, "density_g_per_cm3": 8.97, "formation_energy_eV_per_atom": -0.729, "band_gap_eV": 0.0, "magnetic_order": "none"}, "measured": ["Measured at an unlisted temperature: a = 7.488 Å (Transactions of the American Society for Metals 53, 479, 1961; COD 1537870). The relaxed volume is 4.0% larger."], "notes_on_the_results": {"notes": ["Relaxed YRh₂: space group Fd-3m, 6 atoms in the primitive cell, 18.19 Å³ per atom, 8.97 g/cm³", "Neighbours: Y has 12 Rh at 3.15 Å and 4 Y at 3.29 Å. Rh has 6 Rh at 2.68 Å and 6 Y at 3.15 Å [icosahedron].", "Formation energy: −0.729 eV per atom, from hcp Y (space group P6_3/mmc) and fcc Rh (space group Fm-3m).", "Magnetism: no moments. No lower state came from starting with parallel spins.", "Band gap (revPBE): none, so it is a metal. The density of states at the Fermi level, averaged over about 0.1 eV, is 0.53 per eV per atom."]}, "run_times": {"this_calculation": ["revPBE single point, 5 runs (6 atoms): from 10 s (7×7×7 k-mesh, light settings) to 17 s (5×5×5 k-mesh, spin-polarised) on 4 vCPUs (Intel Xeon), summing to 68 s.", "revPBE relaxation (6 atoms, 7×7×7 k-mesh, 5 steps): 20 s on 4 vCPUs (Intel Xeon).", "revPBE single point with band energies (6 atoms, 432 k-points, bands at 72 k-points): 13 s on 4 vCPUs (Intel Xeon).", "Together these used 6.7 vCPU-minutes."]}}